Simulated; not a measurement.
{"formula": "V5FeIr4", "space_group": "P4/mmm", "property": "magnetic ground state among collinear orders", "method": {"name": "r²SCAN", "program": "dft", "known_error": "On metals of V to Ni other than oxides and halides in our tests, it told rightly whether a magnet has a net moment or is an antiferromagnet in 82 of 96, made strong magnets' net moments 14% too large on average, and gave moments to 13 of 22 that have no magnetic order. Its competing phases and elements may have used any of our builds. Put on one zero, their energies agreed within 0.13 meV per atom in nine of ten, but about one magnetic run in fifty ended in another state."}, "notes": ["The moments are spins alone, and a site's is that within a sphere whose radius is about 0.4 of its atom's shortest bond.", "A label such as V1 counts that element's sites, in the structure's order.", "The values with spin–orbit coupling rest on a further run, with no atom moved and the spins started along c. All the others leave it out.", "The polarisation is averaged over about 0.1 eV.", "Moments that are too large can reverse the polarisation's sign, as they do in iron.", "r²SCAN puts the magnetic metals Cr, Fe and Co too low in energy beside many of their compounds, so one that has been made can seem unstable, most of all where that element is among its competing phases.", "In our tests r²SCAN made most magnetic metals' net moments too large, a few by over half. A weak moment can be several times too large, and even a large one may not be real."], "caution": "Some of these results are doubtful; see the notes after them.", "structure": {"cell": {"a": 2.771, "c": 17.418}, "sites": [["V", "1a", 0, 0, 0], ["V", "2g", 0, 0, 0.2069], ["V", "2g", 0, 0, 0.4118], ["Fe", "1d", 0.5, 0.5, 0.5], ["Ir", "2h", 0.5, 0.5, 0.1021], ["Ir", "2h", 0.5, 0.5, 0.3123]], "relaxed_in": "r²SCAN", "starting_structure": "a calculated one from the Alexandria database"}, "values": {"magnetic_order": "ferrimagnetic", "kind_of_order_is_decided_in_this_method": false, "net_moment_μB_per_formula_unit": 0.05, "magnetisation_T": 0.005, "site_moments_μB": {"V1": -0.83, "V2": -0.05, "V3": -0.38, "Fe": 1.99}, "spin_polarisation_at_fermi_level_percent": 15, "with_spin_orbit": {"sizes_of_spin_moments_μB": {"V": {"from": 0.02, "to": 0.85}, "Fe": 2.01}}, "without_it_on_the_same_k_points": {"sizes_of_spin_moments_μB": {"V": {"from": 0.02, "to": 0.83}, "Fe": 2.0}}, "list_of_orders": [{"order": "spins opposed in none of the Fe–Fe pairs at 2.76 Å, none of the V1–V2 pairs at 3.62 Å and all of the Fe–V2 pairs at 5.50 Å (0.2 to 0.8 μB on V)", "energy_meV_per_magnetic_atom": -7.8}, {"order": "parallel spins on V1 and Fe with V3 opposed", "energy_meV_per_magnetic_atom": -4.2}, {"order": "spins opposed in none of the Fe–Fe pairs at 2.76 Å, all of the V1–V2 pairs at 3.62 Å and none of the Fe–V2 pairs at 5.50 Å (0.8 μB on only 2/3 of the V)", "energy_meV_per_magnetic_atom": -2.8}, {"order": "parallel spins on Fe with V3 opposed (0.2 μB on only 2/3 of the V)", "energy_meV_per_magnetic_atom": 0}]}, "ground_state": {"method": "r²SCAN", "program": "dft", "energy_above_hull_meV_per_atom": 107}, "notes_on_the_results": {"notes": ["By their coarse meshes of k-points, the list's energies can be several meV off.", "The magnetic order is undecided, since the lowest states are too close to rank with confidence. One of them has a net moment of 2.4 μB per formula unit, and the values are for another. Spins are parallel out to 8.76 Å, and opposed in all of the Fe–V1 pairs at 8.93 Å and in all at 9.75 Å. That leaves out the V atoms with smaller moments.", "This is the lowest state found from 41 collinear starts. The list's distances and energies, per magnetic atom, are from rougher runs with fewer k-points, on the structure relaxed from parallel spins. With the two compared states relaxed and with the full k-points, this state lies 4.4 meV per magnetic atom below the state whose large V and Fe spins are parallel. The list leaves out further states, from −2.5 up. The atoms that count as magnetic here are 1/5 of the V and all of the Fe."]}}